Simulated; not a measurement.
{"formula": "Ti2RhPtAl2", "space_group": "P-6m2", "property": "magnetic moments under pressure", "method": {"name": "r²SCAN, from cells of slightly less and more volume with the shape and atoms relaxed, at 0 K", "program": "dft", "known_error": "In our tests of r²SCAN on three strongly magnetic metals, the net moment's fall with pressure was within 12% of the measured one in two of them, but three times too small in YFe₂, and in 29 crystals whose d ln m/d ln V was 1 or more, another meta-GGA found no magnetic order in half, and typically differed by a factor of two in the rest."}, "notes": ["The values leave out spin–orbit coupling."], "caution": "Some of these results are doubtful; see the notes after them.", "values": {"log_moment_slope_with_log_volume": 6.07, "hydrostatic_bulk_modulus_GPa": 154}, "structure": {"cell": {"a": 4.41, "c": 5.34}, "sites": [["Ti", "2g", 0, 0, 0.2406], ["Rh", "1c", "1/3", "2/3", 0], ["Pt", "1f", "2/3", "1/3", 0.5], ["Al", "1d", "1/3", "2/3", 0.5], ["Al", "1e", "2/3", "1/3", 0]], "relaxed_in": "r²SCAN", "starting_structure": "a calculated one from the Open Quantum Materials Database"}, "ground_state": {"method": "r²SCAN", "program": "dft", "energy_above_hull_meV_per_atom": 48, "magnetic_order": "ferrimagnetic"}, "notes_on_the_results": {"notes": ["With 2% less and more volume (steps of 0.02 in ln V), and the shape and atoms relaxed, in the same magnetic order, the pressure changes by +3.29 and −2.85 GPa, which is a bulk modulus of 154 GPa. Each 1% of volume changes a by 0.19% and c by 0.61%.", "The integral of the spin density's size, which is 0.17 μB per atom, changes by −12.22% when squeezed and by +12.07% when stretched, so d ln m/d ln V is 6.07. The net moment changes by +0.026 and −0.146 μB per formula unit.", "Its elastic constants didn't settle whether the structure is mechanically stable, and these results are for it with its symmetry kept.", "The remaining notes are on the crystal's structure and ground state.", "Only some starts reach its moments, and DFT often gives such a metal moments that the real one lacks, so this one's may not be real.", "In its magnetic order, a distortion shifts atoms by up to 0.02 Å, which is averaged out in the structure that is given."]}, "run_times": {"this_property": ["r²SCAN relaxation in a fixed cell, 8 runs (12 atoms, 540 k-points, spin-polarised): from 28 s (2 steps) to 90 s (4 steps) on 16 vCPUs, summing to 7.3 min."]}}